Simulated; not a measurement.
{"formula": "Sc4NiRh", "space_group": "C2/c", "property": "orbital make-up of the electronic states", "method": {"name": "r²SCAN, with Löwdin's projections of the states", "program": "our DFT code", "known_error": "In our tests on 61 crystals, our DFT code and VASP agreed within 0.05 eV on a centre and 1 point on a share nine times in ten, but another choice of orbitals often changes a share by 10 to 60% of itself, and typically moves a centre by 0.1 eV, or by 0.3 for an early metal's d and 0.7 for a metal's p."}, "notes": ["Our DFT code projects the states on free atoms' orbitals, made orthogonal by Löwdin's method, and our own script averages over energy, so counts and shares are approximate.", "A shell's centre is the mean energy of the middle 80% of its filled states, over all its element's atoms, and its marks are the means around their 10% and 90% points. Its count includes its share of the bonds, so a formally empty shell has one too.", "Energies are from the Fermi level, and states are counted down to −12 eV, or −17 for Sc 3d. A shell may have gaps between its marks, so its centre is a mean and needn't be a level. Weight in a distant band can pull a mark far out, and the centre too.", "Densities of states are of both spins, and are converged to about 5%, except beside narrow peaks and in dips. Those at the Fermi level are averaged over about 0.1 eV, so beside a steep edge they take in its tail.", "The rest of the states lies in shells that aren't named, such as most elements' outer s, or in no orbital, as between the atoms. Most metals' empty p shells aren't projected on, so their neighbours' counts and shares take in part of that weight.", "The d shell of Sc is wide enough to take in part of the neighbours' states, so its weight in the filled states and at the Fermi level can be too high."], "structure": {"cell": {"a": 8.235, "b": 12.088, "c": 5.656, "beta": 122.14}, "sites": [["Sc", "8f", 0.1282, 0.1766, 0.0988], ["Sc", "8f", 0.1983, 0.4368, 0.2723], ["Ni", "4e", 0, 1.0008, 0.25], ["Rh", "4e", 0, 0.6418, 0.25]], "relaxed_in": "r²SCAN", "starting_structure": "a calculated one from the Alexandria database"}, "values": {"filled_shells": {"Sc 3d": {"electrons_per_atom": 1.8, "centre_eV": -1.75, "lower_mark_eV": -3.4, "upper_mark_eV": -0.2}, "Ni 3d": {"electrons_per_atom": 8.8, "centre_eV": -2.4, "lower_mark_eV": -3.1, "upper_mark_eV": -1.7}, "Rh 4d": {"electrons_per_atom": 8.5, "centre_eV": -2.95, "lower_mark_eV": -3.5, "upper_mark_eV": -2.2}}, "states_at_the_fermi_level_per_eV_per_atom": 0.94, "mean_states_per_eV_per_atom_in_ranges_from_the_fermi_level": {"−1.5 to 0 eV": 0.63, "−0.3 to 0 eV": 1.12, "0 to 0.3 eV": 0.98, "0 to 1.5 eV": 1.27}, "shares_at_the_fermi_level_percent": {"Sc 3d": 70, "Ni 3d": 6, "Rh 4d": 4, "the rest": 20}, "states_at_the_fermi_level_per_eV_per_atom_of_its_element": {"Sc 3d": 0.99, "Ni 3d": 0.35, "Rh 4d": 0.22}}, "ground_state": {"method": "r²SCAN", "program": "our DFT code", "energy_above_hull_meV_per_atom": 61, "magnetic_order": "none"}, "notes_on_the_results": {"notes": ["Within 1.5 eV of the Fermi level the density of states, per eV and atom and averaged over about 0.1 eV, is highest (1.54) at +0.90 eV. Within 1.5 eV of the Fermi level it is lowest (0.38) at −0.80 eV."]}, "run_times": {"this_property": ["Our DFT code, r²SCAN single point with density of states (12 atoms, 7×7×7 k-mesh, 13×13×13 k-mesh for the density of states): 2.1 min on 16 vCPUs (Intel Xeon)."]}}